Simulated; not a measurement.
{"material": "Sb on Ga₂AsP(001)", "family": "semiconductors under one contact", "design": {"semiconductor": "Ga2AsP", "face": "(001)", "contact": "Sb"}, "name": "Sb on Ga₂AsP(001)", "semiconductor": "Ga2AsP", "semiconductor_face": "(001)", "contact": "Sb", "contact_structure": "arsenic type", "contact_space_group": "R-3m", "spin": "none, so any magnetic order is left out", "terminating_element": null, "segregated_element": null, "method": "Periodic cells of alternating semiconductor and contact, each with two interfaces and its own orientation of the contact, which takes the strain. The learned potential PET-MAD chose each cell's endings and arrangement. Our DFT code then relaxed all but the semiconductor's middle in r²SCAN (PAW, 480 eV). A barrier joins r²SCAN's Fermi level to the bulk's HSE06 band edges through the electrostatic potential in that middle, with spin–orbit coupling in the valence edge. It and the interface energy are means of the cell's two interfaces. The interface energy is against the bulk semiconductor and the strained contact, whose strain energy is the learned potential's, at the chemical potentials given, which are in the middle of any range that is left free, and against the pure element for any added atoms. That with no reservoir has each cell at the potentials that favour it least, of those that the two crystals allow with the difference between the two mixed elements held as given. A relaxation has settled once its forces are under 0.12 eV/Å and the next step promises under 0.03 eV, or once they are under 0.35 eV/Å and two steps have gained under 0.03 eV.", "check_against_measurements": {"summary": "The calculated electron barriers were compared with 84 published values, for cleanly laid metals and a few silicides on 16 semiconductors, and their difference between two semiconductors under one contact was 0.42 eV off (root mean square), or 0.38 eV without two partly finished cases. Diamond, SiC, GaN and ZnO were then set aside, as their barriers had been 0.6 to 1.2 eV off in separate checks of changing the contact, and on the other eleven it was 0.30 eV off, against 0.58 eV for predicting none, with barriers that were 0.16 eV too low on average, and nearly 0.4 eV on ZnS, ZnTe and CdTe. The difference between two contacts on one III–V crystal was worse than predicting none, and so was that between two nitrides or other such compounds on Si or Ge. On Ge, counting a later comparison, six of the seven contacts that were calculated under 0.35 eV measure 0.49 to 0.60. The ordered alloys, InAs, GaSb, AlSb, AlP, BP, BAs, BeTe, CdSe, the polar faces of CdS, compound contacts on any of these but Si and Ge, hole barriers, interface energies and the effect of changing the face are unchecked.", "properties": {"electron barrier": {"bar": "missed, with an error in a change of 0.42 eV, against a bar of 0.40 and 1.50 for predicting no change, once two partly finished cases are counted", "least_change_taken_as_resolved": "0.45 eV"}}, "failed": {"a barrier's change between two contacts on one III–V crystal": "an error in a change of 0.22 eV, against a bar of 0.40 and 0.17 for predicting no change", "a barrier's change between two nitrides or other such compounds on Si or Ge": "an error in a change of 0.36 eV, against a bar of 0.40 and 0.26 for predicting no change"}}, "notes": ["arsenic's chemical potential is against its layers as r²SCAN relaxed them, which lie much further apart than in grey arsenic", "every interface is clean and at 0 K; the search lets the outer 3 to 4 Å of each crystal mix, which for a reactive metal can take up most or all of the contact, as that may be only 11 Å thick", "the search is short and can miss the lowest arrangement, and the barriers have no image lowering or band bending", "the k-mesh is shifted to leave out the zone's centre, so states at a band's very edge aren't sampled; a negative barrier means that the Fermi level lies in the band, and its size is rough", "VASP supplied the band edges' small steps from the k-mesh to the true extrema, and the spin–orbit shift", "the two mixed elements' chemical potentials differ as the energies of formation of GaAs and GaP do, or as nearly as the contact allows", "Ga₂AsP is an ordered crystal, which stands for the alloy with equal parts"], "caution": "Some of these results are doubtful; see the notes after them.", "electron_barrier_eV": 1.21, "hole_barrier_eV": 0.59, "hse06_band_gap_eV": 1.81, "interface_energy_J_per_m2": 0.68, "interface_energy_with_no_reservoir_J_per_m2": 0.89, "values_are": "means over the cells", "cells_without_a_result": 0, "barrier_standard_error_eV": 0.11, "barrier_standard_error_is": "from these cells' scatter", "chemical_potentials_against_the_elements_eV": {"Ga": -0.44, "As": -0.44, "P": -0.59, "Sb": 0.0}, "cells": [{"contact_face": "(10-11)", "contact_strains_percent": [2.9, -0.7], "area_angstrom2": 108.1, "formula": "As35Ga70P28Sb44", "electron_barrier_eV": 1.05, "hole_barrier_eV": 0.76, "interface_energy_J_per_m2": 0.61, "k_mesh": [4, 2, 1], "largest_force_eV_per_angstrom": 0.066, "relaxation_settled": true, "thickest_mixed_layer_angstrom": 0.0, "contact_atoms": 44, "contact_atoms_over_3.6_angstrom_from_the_semiconductors": 29, "structure_from_the_learned_potential": {"lattice_angstrom": [[-7.861, 3.931, 0.0], [-3.93, -11.792, 0.0], [1.28, 0.473, 40.157]], "species": ["Sb", "Sb", "Sb", "Sb", "Sb", "Sb", "Sb", "Sb", "Sb", "Sb", "Sb", "Sb", "Ga", "Ga", "Ga", "Ga", "Ga", "Ga", "Ga", "As", "As", "As", "As", "As", "As", "As", "Ga", "Ga", "Ga", "Ga", "Ga", "Ga", "Ga", "P", "P", "P", "P", "P", "P", "P", "Ga", "Ga", "Ga", "Ga", "Ga", "Ga", "Ga", "As", "As", "As", "As", "As", "As", "As", "Ga", "Ga", "Ga", "Ga", "Ga", "Ga", "Ga", "P", "P", "P", "P", "P", "P", "P", "Ga", "Ga", "Ga", "Ga", "Ga", "Ga", "Ga", "As", "As", "As", "As", "As", "As", "As", "Ga", "Ga", "Ga", "Ga", "Ga", "Ga", "Ga", "P", "P", "P", "P", "P", "P", "P", "Ga", "Ga", "Ga", "Ga", "Ga", "Ga", "Ga", "As", "As", "As", "As", "As", "As", "As", "Ga", "Ga", "Ga", "Ga", "Ga", "Ga", "Ga", "P", "P", "P", "P", "P", "P", "P", "Ga", "Ga", "Ga", "Ga", "Ga", "Ga", "Ga", "As", "As", "As", "As", "As", "As", "As", "Ga", "Ga", "Ga", "Ga", "Ga", "Ga", "Ga", "Sb", "Sb", "Sb", "Sb", "Sb", "Sb", "Sb", "Sb", "Sb", "Sb", "Sb", "Sb", "Sb", "Sb", "Sb", "Sb", "Sb", "Sb", "Sb", "Sb", "Sb", "Sb", "Sb", "Sb", "Sb", "Sb", "Sb", "Sb", "Sb", "Sb", "Sb", "Sb"], "cartesian_positions_angstrom": [[-10.586, -4.459, -14.963], [-6.549, 2.67, -14.642], [-6.539, -1.81, -14.664], [-6.575, -6.196, -14.756], [-2.493, 1.151, -14.624], [-1.93, -4.07, -13.034], [-5.815, 0.333, -12.908], [-9.787, -7.072, -12.855], [-5.844, -4.031, -12.939], [-5.825, -8.31, -12.924], [-1.812, -0.834, -12.771], [-9.803, -3.076, -12.668], [-7.868, -7.949, -11.27], [-7.867, 0.041, -11.233], [-3.78, -0.084, -11.206], [-11.703, -7.801, -11.193], [-3.775, -3.976, -11.185], [-7.799, -3.924, -11.189], [-3.884, -7.854, -11.139], [-7.85, -5.938, -9.804], [-3.929, 1.914, -9.786], [-7.823, 1.986, -9.761], [-7.814, -1.936, -9.764], [-3.97, -2.014, -9.746], [-3.94, -9.813, -9.713], [-3.999, -5.892, -9.709], [-1.956, -1.96, -8.33], [-9.818, -1.966, -8.329], [-5.886, 1.93, -8.304], [-9.804, -5.908, -8.311], [-5.916, -9.806, -8.293], [-5.905, -1.973, -8.269], [-5.945, -5.875, -8.273], [-9.816, -7.878, -6.971], [-9.818, -3.934, -6.974], [-1.962, -3.93, -6.976], [-5.908, -7.85, -6.952], [-5.906, -3.929, -6.936], [-5.889, -0.009, -6.944], [-1.969, 0.002, -6.97], [-7.861, -7.862, -5.61], [-7.861, -3.931, -5.61], [-7.861, 0.0, -5.61], [-3.93, -7.862, -5.61], [-3.93, -3.931, -5.61], [-3.93, 0.0, -5.61], [0.0, 0.0, -5.61], [-7.861, -5.896, -4.171], [-7.861, -1.965, -4.171], [-7.861, 1.965, -4.171], [-3.93, -5.896, -4.171], [-3.93, -1.965, -4.171], [-3.93, 1.965, -4.171], [-3.93, -9.827, -4.171], [-9.826, -5.896, -2.731], [-9.826, -1.965, -2.731], [-1.965, -1.965, -2.731], [-5.896, -5.896, -2.731], [-5.896, -1.965, -2.731], [-5.896, 1.965, -2.731], [-5.896, -9.827, -2.731], [-9.826, -7.862, -1.39], [-9.826, -3.931, -1.39], [-1.965, -3.931, -1.39], [-5.896, -7.862, -1.39], [-5.896, -3.931, -1.39], [-5.896, 0.0, -1.39], [-1.965, 0.0, -1.39], [-7.861, -7.862, -0.048], [-7.861, -3.931, -0.048], [-7.861, 0.0, -0.048], [-3.93, -7.862, -0.048], [-3.93, -3.931, -0.048], [-3.93, 0.0, -0.048], [0.0, 0.0, -0.048], [-7.861, -5.896, 1.39], [-7.861, -1.965, 1.39], [-7.861, 1.965, 1.39], [-3.93, -5.896, 1.39], [-3.93, -1.965, 1.39], [-3.93, 1.965, 1.39], [-3.93, -9.827, 1.39], [-9.826, -5.896, 2.83], [-9.826, -1.965, 2.83], [-1.965, -1.965, 2.83], [-5.896, -5.896, 2.83], [-5.896, -1.965, 2.83], [-5.896, 1.965, 2.83], [-5.896, -9.827, 2.83], [-9.826, -7.862, 4.172], [-9.826, -3.931, 4.172], [-1.965, -3.931, 4.172], [-5.896, -7.862, 4.172], [-5.896, -3.931, 4.172], [-5.896, 0.0, 4.172], [-1.965, 0.0, 4.172], [-7.861, -7.862, 5.513], [-7.861, -3.931, 5.513], [-7.861, 0.0, 5.513], [-3.93, -7.862, 5.513], [-3.93, -3.931, 5.513], [-3.93, 0.0, 5.513], [0.0, 0.0, 5.513], [-7.862, -5.896, 6.949], [-7.858, -1.966, 6.95], [-7.852, 1.969, 6.957], [-3.942, -5.903, 6.957], [-3.934, -1.973, 6.949], [-3.941, 1.968, 6.945], [-3.923, -9.824, 6.959], [-5.907, -9.796, 8.367], [-1.965, -1.971, 8.374], [-9.827, -1.987, 8.375], [-9.813, -5.902, 8.398], [-5.895, -1.972, 8.391], [-5.91, -5.888, 8.398], [-5.889, 1.971, 8.404], [-1.983, 0.025, 9.683], [-1.967, -3.954, 9.706], [-9.807, -3.943, 9.747], [-5.928, -7.85, 9.75], [-5.885, -0.008, 9.737], [-5.923, -3.928, 9.755], [-9.782, -7.858, 9.767], [-0.021, 0.008, 10.996], [-3.938, -7.842, 11.037], [-3.929, -3.901, 11.047], [-7.867, -0.093, 11.054], [-3.907, 0.064, 11.071], [-7.87, -3.964, 11.154], [-7.838, -7.843, 11.197], [-7.904, 1.932, 12.355], [-3.93, -5.869, 12.471], [-3.917, -9.827, 12.444], [-3.901, -1.908, 12.478], [-7.88, -2.015, 12.611], [-7.864, -9.831, 12.646], [-7.854, -5.886, 12.714], [-6.057, 1.922, 13.887], [-5.81, -1.966, 13.954], [-1.927, -2.089, 13.872], [-2.048, -5.882, 14.012], [-9.93, -5.889, 14.039], [-5.806, -9.802, 13.98], [-5.789, -5.793, 14.054], [-6.544, -0.065, 15.534], [-2.195, -3.893, 15.77], [-10.178, -7.952, 15.697], [-5.221, -7.83, 15.634], [-5.156, -3.825, 15.714], [-10.206, -3.913, 15.789], [-1.222, -0.09, 15.47], [-4.343, 1.2, 16.865], [-6.785, -3.546, 18.242], [-2.391, -0.57, 18.061], [-6.661, -7.88, 18.192], [-2.825, -5.612, 18.585], [-6.58, 1.263, 18.58], [-10.537, -6.033, 18.505], [-9.578, -8.27, 20.14], [-5.557, -5.692, 19.836], [-5.678, -1.338, 19.927], [-5.339, -10.069, 19.623], [-9.616, -3.852, 20.203], [-1.774, -3.432, 20.154], [-3.983, -3.262, 21.949], [-0.039, -0.699, 21.926], [-3.991, -7.946, 22.067], [-7.872, -1.267, 21.818], [-4.115, 1.087, 22.078], [-7.892, -6.063, 21.982], [-7.007, -8.351, 23.621], [-2.949, -5.757, 23.685], [-2.986, -1.107, 23.681], [-2.93, -10.323, 23.6], [-6.999, -3.788, 23.552], [-6.721, 0.96, 23.38]]}, "structure_relaxed_in_r2scan": {"lattice_angstrom": [[-7.861, 3.931, 0.0], [-3.93, -11.792, 0.0], [1.333, 0.457, 40.165]], "species": ["Sb", "Sb", "Sb", "Sb", "Sb", "Sb", "Sb", "Sb", "Sb", "Sb", "Sb", "Sb", "Ga", "Ga", "Ga", "Ga", "Ga", "Ga", "Ga", "As", "As", "As", "As", "As", "As", "As", "Ga", "Ga", "Ga", "Ga", "Ga", "Ga", "Ga", "P", "P", "P", "P", "P", "P", "P", "Ga", "Ga", "Ga", "Ga", "Ga", "Ga", "Ga", "As", "As", "As", "As", "As", "As", "As", "Ga", "Ga", "Ga", "Ga", "Ga", "Ga", "Ga", "P", "P", "P", "P", "P", "P", "P", "Ga", "Ga", "Ga", "Ga", "Ga", "Ga", "Ga", "As", "As", "As", "As", "As", "As", "As", "Ga", "Ga", "Ga", "Ga", "Ga", "Ga", "Ga", "P", "P", "P", "P", "P", "P", "P", "Ga", "Ga", "Ga", "Ga", "Ga", "Ga", "Ga", "As", "As", "As", "As", "As", "As", "As", "Ga", "Ga", "Ga", "Ga", "Ga", "Ga", "Ga", "P", "P", "P", "P", "P", "P", "P", "Ga", "Ga", "Ga", "Ga", "Ga", "Ga", "Ga", "As", "As", "As", "As", "As", "As", "As", "Ga", "Ga", "Ga", "Ga", "Ga", "Ga", "Ga", "Sb", "Sb", "Sb", "Sb", "Sb", "Sb", "Sb", "Sb", "Sb", "Sb", "Sb", "Sb", "Sb", "Sb", "Sb", "Sb", "Sb", "Sb", "Sb", "Sb", "Sb", "Sb", "Sb", "Sb", "Sb", "Sb", "Sb", "Sb", "Sb", "Sb", "Sb", "Sb"], "cartesian_positions_angstrom": [[-10.549, -4.48, -14.954], [-6.628, 2.657, -14.597], [-6.593, -1.841, -14.629], [-6.576, -6.196, -14.701], [-2.546, 1.161, -14.617], [-1.916, -4.044, -13.013], [-5.788, 0.318, -12.916], [-9.785, -7.06, -12.863], [-5.84, -4.043, -12.917], [-5.796, -8.349, -12.934], [-1.808, -0.86, -12.77], [-9.792, -3.051, -12.662], [-7.854, -7.941, -11.287], [-7.836, 0.052, -11.229], [-3.753, -0.087, -11.194], [-11.704, -7.797, -11.198], [-3.756, -3.969, -11.176], [-7.807, -3.926, -11.18], [-3.848, -7.854, -11.132], [-7.849, -5.943, -9.796], [-3.931, 1.922, -9.781], [-7.813, 1.996, -9.746], [-7.806, -1.931, -9.756], [-3.972, -2.012, -9.729], [-3.945, -9.814, -9.701], [-4.001, -5.89, -9.702], [-1.949, -1.958, -8.325], [-9.814, -1.967, -8.33], [-5.88, 1.933, -8.293], [-9.808, -5.916, -8.307], [-5.92, -9.798, -8.288], [-5.903, -1.972, -8.257], [-5.946, -5.871, -8.266], [-9.816, -7.877, -6.96], [-9.816, -3.935, -6.971], [-1.962, -3.929, -6.972], [-5.907, -7.846, -6.944], [-5.907, -3.926, -6.928], [-5.888, -0.007, -6.936], [-1.971, 0.007, -6.965], [-7.861, -7.862, -5.61], [-7.861, -3.931, -5.61], [-7.861, 0.0, -5.61], [-3.93, -7.862, -5.61], [-3.93, -3.931, -5.61], [-3.93, 0.0, -5.61], [0.0, 0.0, -5.61], [-7.861, -5.896, -4.171], [-7.861, -1.965, -4.171], [-7.861, 1.965, -4.171], [-3.93, -5.896, -4.171], [-3.93, -1.965, -4.171], [-3.93, 1.965, -4.171], [-3.93, -9.827, -4.171], [-9.826, -5.896, -2.731], [-9.826, -1.965, -2.731], [-1.965, -1.965, -2.731], [-5.896, -5.896, -2.731], [-5.896, -1.965, -2.731], [-5.896, 1.965, -2.731], [-5.896, -9.827, -2.731], [-9.826, -7.862, -1.39], [-9.826, -3.931, -1.39], [-1.965, -3.931, -1.39], [-5.896, -7.862, -1.39], [-5.896, -3.931, -1.39], [-5.896, 0.0, -1.39], [-1.965, 0.0, -1.39], [-7.861, -7.862, -0.048], [-7.861, -3.931, -0.048], [-7.861, 0.0, -0.048], [-3.93, -7.862, -0.048], [-3.93, -3.931, -0.048], [-3.93, 0.0, -0.048], [0.0, 0.0, -0.048], [-7.861, -5.896, 1.39], [-7.861, -1.965, 1.39], [-7.861, 1.965, 1.39], [-3.93, -5.896, 1.39], [-3.93, -1.965, 1.39], [-3.93, 1.965, 1.39], [-3.93, -9.827, 1.39], [-9.826, -5.896, 2.83], [-9.826, -1.965, 2.83], [-1.965, -1.965, 2.83], [-5.896, -5.896, 2.83], [-5.896, -1.965, 2.83], [-5.896, 1.965, 2.83], [-5.896, -9.827, 2.83], [-9.826, -7.862, 4.172], [-9.826, -3.931, 4.172], [-1.965, -3.931, 4.172], [-5.896, -7.862, 4.172], [-5.896, -3.931, 4.172], [-5.896, 0.0, 4.172], [-1.965, 0.0, 4.172], [-7.861, -7.862, 5.513], [-7.861, -3.931, 5.513], [-7.861, 0.0, 5.513], [-3.93, -7.862, 5.513], [-3.93, -3.931, 5.513], [-3.93, 0.0, 5.513], [0.0, 0.0, 5.513], [-7.863, -5.893, 6.949], [-7.859, -1.965, 6.949], [-7.853, 1.97, 6.955], [-3.945, -5.902, 6.955], [-3.933, -1.972, 6.947], [-3.941, 1.969, 6.945], [-3.926, -9.824, 6.957], [-5.908, -9.796, 8.374], [-1.965, -1.971, 8.38], [-9.831, -1.985, 8.378], [-9.818, -5.9, 8.401], [-5.894, -1.971, 8.392], [-5.912, -5.886, 8.405], [-5.892, 1.972, 8.408], [-1.982, 0.026, 9.683], [-1.969, -3.953, 9.705], [-9.822, -3.938, 9.744], [-5.928, -7.847, 9.754], [-5.886, -0.008, 9.732], [-5.922, -3.923, 9.755], [-9.791, -7.855, 9.764], [-0.025, 0.012, 11.004], [-3.947, -7.836, 11.055], [-3.928, -3.899, 11.052], [-7.866, -0.092, 11.048], [-3.909, 0.057, 11.064], [-7.882, -3.953, 11.136], [-7.849, -7.849, 11.186], [-7.905, 1.931, 12.347], [-3.931, -5.854, 12.487], [-3.931, -9.822, 12.45], [-3.896, -1.907, 12.474], [-7.885, -2.013, 12.595], [-7.882, -9.841, 12.629], [-7.87, -5.877, 12.678], [-6.064, 1.919, 13.892], [-5.819, -1.941, 13.932], [-1.919, -2.087, 13.876], [-2.039, -5.87, 14.029], [-9.928, -5.883, 14.028], [-5.838, -9.828, 13.977], [-5.822, -5.776, 14.032], [-6.58, -0.074, 15.526], [-2.207, -3.878, 15.777], [-10.163, -7.937, 15.66], [-5.241, -7.821, 15.577], [-5.149, -3.802, 15.681], [-10.231, -3.914, 15.77], [-1.204, -0.095, 15.458], [-4.374, 1.207, 16.85], [-6.763, -3.5, 18.134], [-2.4, -0.54, 18.017], [-6.651, -7.799, 18.087], [-2.721, -5.66, 18.588], [-6.614, 1.238, 18.588], [-10.562, -6.036, 18.519], [-9.615, -8.299, 20.176], [-5.485, -5.633, 19.708], [-5.64, -1.287, 19.839], [-5.399, -10.004, 19.532], [-9.592, -3.925, 20.283], [-1.762, -3.431, 20.168], [-3.908, -3.355, 22.033], [-0.046, -0.674, 21.951], [-3.945, -7.937, 22.148], [-7.841, -1.267, 21.768], [-4.147, 1.051, 22.13], [-7.831, -6.107, 21.943], [-7.06, -8.436, 23.669], [-2.876, -5.751, 23.752], [-3.006, -1.158, 23.741], [-2.889, -10.326, 23.649], [-6.964, -3.811, 23.512], [-6.769, 0.964, 23.384]]}}, {"contact_face": "(11-20)", "contact_strains_percent": [4.5, 1.7], "area_angstrom2": 92.7, "formula": "As30Ga66P30Sb42", "electron_barrier_eV": 1.07, "hole_barrier_eV": 0.73, "interface_energy_J_per_m2": 0.57, "rough_electron_barriers_at_the_semiconductors_upper_and_lower_faces_from_the_field_in_its_middle_eV": [0.99, 1.15], "k_mesh": [4, 2, 1], "largest_force_eV_per_angstrom": 0.078, "relaxation_settled": true, "thickest_mixed_layer_angstrom": 0.0, "contact_atoms": 42, "contact_atoms_over_3.6_angstrom_from_the_semiconductors": 30, "structure_from_the_learned_potential": {"lattice_angstrom": [[7.861, 0.0, 0.0], [0.0, 11.792, 0.0], [2.384, -1.072, 44.476]], "species": ["Sb", "Sb", "Sb", "Sb", "Sb", "Sb", "Sb", "Sb", "Sb", "Sb", "Sb", "Sb", "Ga", "Ga", "Ga", "Ga", "Ga", "Ga", "P", "P", "P", "P", "P", "P", "Ga", "Ga", "Ga", "Ga", "Ga", "Ga", "As", "As", "As", "As", "As", "As", "Ga", "Ga", "Ga", "Ga", "Ga", "Ga", "P", "P", "P", "P", "P", "P", "Ga", "Ga", "Ga", "Ga", "Ga", "Ga", "As", "As", "As", "As", "As", "As", "Ga", "Ga", "Ga", "Ga", "Ga", "Ga", "P", "P", "P", "P", "P", "P", "Ga", "Ga", "Ga", "Ga", "Ga", "Ga", "As", "As", "As", "As", "As", "As", "Ga", "Ga", "Ga", "Ga", "Ga", "Ga", "P", "P", "P", "P", "P", "P", "Ga", "Ga", "Ga", "Ga", "Ga", "Ga", "As", "As", "As", "As", "As", "As", "Ga", "Ga", "Ga", "Ga", "Ga", "Ga", "P", "P", "P", "P", "P", "P", "Ga", "Ga", "Ga", "Ga", "Ga", "Ga", "As", "As", "As", "As", "As", "As", "Ga", "Ga", "Ga", "Ga", "Ga", "Ga", "Sb", "Sb", "Sb", "Sb", "Sb", "Sb", "Sb", "Sb", "Sb", "Sb", "Sb", "Sb", "Sb", "Sb", "Sb", "Sb", "Sb", "Sb", "Sb", "Sb", "Sb", "Sb", "Sb", "Sb", "Sb", "Sb", "Sb", "Sb", "Sb", "Sb"], "cartesian_positions_angstrom": [[5.586, 4.17, -18.148], [0.566, 2.113, -18.083], [5.268, 9.821, -18.053], [3.172, 5.714, -18.072], [3.023, 0.631, -17.674], [-0.1, 8.395, -17.611], [3.804, 2.566, -15.655], [0.009, 5.34, -15.72], [0.05, 10.507, -15.658], [3.995, 9.188, -15.504], [7.807, 2.467, -15.316], [3.934, 6.363, -15.372], [6.037, 9.742, -13.948], [5.659, 1.914, -13.917], [1.872, 9.809, -13.944], [2.036, 2.029, -13.814], [6.067, 5.81, -13.867], [1.831, 5.875, -13.856], [5.863, 11.737, -12.604], [2.008, 11.791, -12.581], [5.999, 7.811, -12.542], [5.834, 3.877, -12.503], [1.918, 7.868, -12.54], [1.983, 3.963, -12.441], [-0.001, 0.01, -11.245], [3.959, 7.85, -11.242], [3.942, -0.009, -11.186], [7.835, 3.92, -11.16], [3.927, 3.95, -11.095], [7.879, 7.862, -11.116], [3.936, 9.808, -9.776], [-0.005, 1.943, -9.755], [7.857, 9.859, -9.755], [3.938, 5.933, -9.724], [3.931, 1.945, -9.73], [7.859, 5.883, -9.718], [1.968, 9.828, -8.319], [5.894, 9.833, -8.312], [1.961, 1.95, -8.304], [5.897, 1.954, -8.299], [1.966, 5.896, -8.292], [5.899, 5.909, -8.284], [5.893, -0.005, -6.955], [5.895, 3.928, -6.96], [5.897, 7.874, -6.954], [1.967, 11.782, -6.958], [1.967, 3.922, -6.961], [1.962, 7.866, -6.96], [0.0, 0.0, -5.61], [0.0, 3.931, -5.61], [0.0, 7.862, -5.61], [3.93, 11.792, -5.61], [3.93, 3.931, -5.61], [3.93, 7.862, -5.61], [0.0, 1.965, -4.171], [0.0, 5.896, -4.171], [0.0, 9.827, -4.171], [3.93, 1.965, -4.171], [3.93, 5.896, -4.171], [3.93, 9.827, -4.171], [5.896, 1.965, -2.731], [5.896, 5.896, -2.731], [5.896, 9.827, -2.731], [1.965, 1.965, -2.731], [1.965, 5.896, -2.731], [1.965, 9.827, -2.731], [5.896, 0.0, -1.39], [5.896, 3.931, -1.39], [5.896, 7.862, -1.39], [1.965, 11.792, -1.39], [1.965, 3.931, -1.39], [1.965, 7.862, -1.39], [0.0, 0.0, -0.048], [0.0, 3.931, -0.048], [0.0, 7.862, -0.048], [3.93, 11.792, -0.048], [3.93, 3.931, -0.048], [3.93, 7.862, -0.048], [0.0, 1.965, 1.39], [0.0, 5.896, 1.39], [0.0, 9.827, 1.39], [3.93, 1.965, 1.39], [3.93, 5.896, 1.39], [3.93, 9.827, 1.39], [5.896, 1.965, 2.83], [5.896, 5.896, 2.83], [5.896, 9.827, 2.83], [1.965, 1.965, 2.83], [1.965, 5.896, 2.83], [1.965, 9.827, 2.83], [5.896, 0.0, 4.172], [5.896, 3.931, 4.172], [5.896, 7.862, 4.172], [1.965, 11.792, 4.172], [1.965, 3.931, 4.172], [1.965, 7.862, 4.172], [0.0, 0.0, 5.513], [0.0, 3.931, 5.513], [0.0, 7.862, 5.513], [3.93, 11.792, 5.513], [3.93, 3.931, 5.513], [3.93, 7.862, 5.513], [0.0, 1.963, 6.944], [-0.0, 5.895, 6.957], [-0.005, 9.828, 6.945], [3.931, 1.963, 6.964], [3.93, 5.895, 6.952], [3.928, 9.827, 6.964], [1.948, 9.83, 8.383], [5.91, 1.963, 8.386], [5.904, 9.827, 8.389], [1.952, 1.965, 8.385], [5.891, 5.9, 8.387], [1.969, 5.894, 8.387], [5.919, 11.79, 9.744], [1.942, 11.794, 9.741], [5.898, 3.929, 9.731], [1.958, 7.866, 9.729], [5.912, 7.864, 9.744], [1.946, 3.924, 9.739], [3.929, 0.004, 11.031], [3.929, 7.906, 11.05], [3.926, 3.892, 11.05], [0.015, 7.817, 11.099], [7.846, 3.982, 11.094], [0.002, 0.0, 11.134], [3.907, 5.897, 12.402], [4.01, 9.884, 12.526], [3.873, 1.916, 12.53], [0.049, 9.768, 12.558], [7.816, 2.027, 12.549], [-0.015, 5.895, 12.645], [2.052, 9.818, 13.962], [5.833, 1.938, 13.978], [2.05, 5.825, 13.967], [5.766, 5.964, 13.947], [5.961, 9.756, 14.014], [1.91, 2.042, 13.989], [2.771, 7.844, 15.558], [5.08, 3.937, 15.538], [6.418, 0.002, 15.648], [1.462, 11.783, 15.598], [5.617, 7.838, 15.759], [2.217, 3.927, 15.772], [5.049, 10.923, 18.158], [2.661, 0.746, 18.168], [5.68, 4.763, 18.223], [2.362, 7.252, 18.342], [7.896, 2.951, 18.119], [0.049, 8.9, 18.262], [1.1, 10.866, 20.162], [4.013, 3.117, 19.988], [6.57, 7.393, 20.353], [1.412, 4.547, 20.047], [4.045, 8.914, 20.403], [6.54, 0.759, 20.093], [5.162, 11.041, 22.398], [7.852, 3.143, 22.2], [2.564, 7.32, 22.449], [5.334, 4.646, 22.133], [0.098, 8.848, 22.512], [2.779, 0.87, 22.432], [1.374, 11.139, 24.568], [3.854, 3.059, 24.146], [6.264, 6.983, 24.613], [1.389, 4.638, 24.256], [3.826, 8.692, 24.679], [6.774, 0.961, 24.605]]}, "structure_relaxed_in_r2scan": {"lattice_angstrom": [[7.861, 0.0, 0.0], [0.0, 11.792, 0.0], [2.437, -1.116, 44.561]], "species": ["Sb", "Sb", "Sb", "Sb", "Sb", "Sb", "Sb", "Sb", "Sb", "Sb", "Sb", "Sb", "Ga", "Ga", "Ga", "Ga", "Ga", "Ga", "P", "P", "P", "P", "P", "P", "Ga", "Ga", "Ga", "Ga", "Ga", "Ga", "As", "As", "As", "As", "As", "As", "Ga", "Ga", "Ga", "Ga", "Ga", "Ga", "P", "P", "P", "P", "P", "P", "Ga", "Ga", "Ga", "Ga", "Ga", "Ga", "As", "As", "As", "As", "As", "As", "Ga", "Ga", "Ga", "Ga", "Ga", "Ga", "P", "P", "P", "P", "P", "P", "Ga", "Ga", "Ga", "Ga", "Ga", "Ga", "As", "As", "As", "As", "As", "As", "Ga", "Ga", "Ga", "Ga", "Ga", "Ga", "P", "P", "P", "P", "P", "P", "Ga", "Ga", "Ga", "Ga", "Ga", "Ga", "As", "As", "As", "As", "As", "As", "Ga", "Ga", "Ga", "Ga", "Ga", "Ga", "P", "P", "P", "P", "P", "P", "Ga", "Ga", "Ga", "Ga", "Ga", "Ga", "As", "As", "As", "As", "As", "As", "Ga", "Ga", "Ga", "Ga", "Ga", "Ga", "Sb", "Sb", "Sb", "Sb", "Sb", "Sb", "Sb", "Sb", "Sb", "Sb", "Sb", "Sb", "Sb", "Sb", "Sb", "Sb", "Sb", "Sb", "Sb", "Sb", "Sb", "Sb", "Sb", "Sb", "Sb", "Sb", "Sb", "Sb", "Sb", "Sb"], "cartesian_positions_angstrom": [[5.539, 4.289, -18.218], [0.612, 2.276, -18.084], [5.147, 9.803, -18.053], [3.046, 5.71, -18.026], [3.054, 0.739, -17.7], [-0.214, 8.353, -17.6], [3.839, 2.58, -15.628], [0.035, 5.339, -15.647], [0.029, 10.49, -15.683], [3.98, 9.204, -15.478], [7.826, 2.48, -15.316], [3.966, 6.378, -15.358], [6.048, 9.754, -13.942], [5.687, 1.903, -13.913], [1.83, 9.813, -13.94], [2.057, 2.019, -13.823], [6.068, 5.817, -13.842], [1.884, 5.867, -13.842], [5.872, 11.735, -12.587], [1.999, 11.785, -12.576], [5.996, 7.822, -12.533], [5.838, 3.87, -12.501], [1.923, 7.868, -12.54], [1.991, 3.95, -12.44], [0.001, 0.006, -11.244], [3.956, 7.855, -11.251], [3.938, -0.021, -11.193], [7.839, 3.914, -11.177], [3.931, 3.934, -11.105], [7.883, 7.866, -11.123], [3.937, 9.803, -9.763], [-0.001, 1.943, -9.751], [7.861, 9.858, -9.743], [3.941, 5.928, -9.732], [3.935, 1.935, -9.728], [7.863, 5.88, -9.724], [1.971, 9.825, -8.311], [5.895, 9.831, -8.307], [1.965, 1.948, -8.303], [5.9, 1.952, -8.298], [1.971, 5.892, -8.296], [5.901, 5.907, -8.289], [5.895, -0.005, -6.948], [5.896, 3.928, -6.958], [5.898, 7.87, -6.95], [1.967, 11.783, -6.952], [1.968, 3.921, -6.957], [1.963, 7.862, -6.956], [0.0, 0.0, -5.61], [0.0, 3.931, -5.61], [0.0, 7.862, -5.61], [3.93, 11.792, -5.61], [3.93, 3.931, -5.61], [3.93, 7.862, -5.61], [0.0, 1.965, -4.171], [0.0, 5.896, -4.171], [0.0, 9.827, -4.171], [3.93, 1.965, -4.171], [3.93, 5.896, -4.171], [3.93, 9.827, -4.171], [5.896, 1.965, -2.731], [5.896, 5.896, -2.731], [5.896, 9.827, -2.731], [1.965, 1.965, -2.731], [1.965, 5.896, -2.731], [1.965, 9.827, -2.731], [5.896, 0.0, -1.39], [5.896, 3.931, -1.39], [5.896, 7.862, -1.39], [1.965, 11.792, -1.39], [1.965, 3.931, -1.39], [1.965, 7.862, -1.39], [0.0, 0.0, -0.048], [0.0, 3.931, -0.048], [0.0, 7.862, -0.048], [3.93, 11.792, -0.048], [3.93, 3.931, -0.048], [3.93, 7.862, -0.048], [0.0, 1.965, 1.39], [0.0, 5.896, 1.39], [0.0, 9.827, 1.39], [3.93, 1.965, 1.39], [3.93, 5.896, 1.39], [3.93, 9.827, 1.39], [5.896, 1.965, 2.83], [5.896, 5.896, 2.83], [5.896, 9.827, 2.83], [1.965, 1.965, 2.83], [1.965, 5.896, 2.83], [1.965, 9.827, 2.83], [5.896, 0.0, 4.172], [5.896, 3.931, 4.172], [5.896, 7.862, 4.172], [1.965, 11.792, 4.172], [1.965, 3.931, 4.172], [1.965, 7.862, 4.172], [0.0, 0.0, 5.513], [0.0, 3.931, 5.513], [0.0, 7.862, 5.513], [3.93, 11.792, 5.513], [3.93, 3.931, 5.513], [3.93, 7.862, 5.513], [0.004, 1.964, 6.943], [0.004, 5.897, 6.96], [-0.004, 9.828, 6.944], [3.934, 1.964, 6.963], [3.931, 5.897, 6.95], [3.929, 9.828, 6.963], [1.949, 9.83, 8.389], [5.914, 1.96, 8.389], [5.906, 9.831, 8.393], [1.956, 1.965, 8.39], [5.891, 5.9, 8.39], [1.975, 5.898, 8.396], [5.922, 11.792, 9.747], [1.946, 11.794, 9.74], [5.901, 3.928, 9.724], [1.963, 7.869, 9.736], [5.907, 7.867, 9.737], [1.957, 3.926, 9.737], [3.929, 0.0, 11.036], [3.936, 7.905, 11.066], [3.937, 3.892, 11.058], [0.005, 7.825, 11.091], [7.851, 3.972, 11.082], [0.01, -0.002, 11.138], [3.918, 5.893, 12.409], [4.028, 9.889, 12.534], [3.889, 1.914, 12.529], [0.053, 9.768, 12.548], [7.827, 2.027, 12.534], [-0.023, 5.894, 12.61], [2.055, 9.802, 13.952], [5.858, 1.913, 13.982], [2.032, 5.836, 13.939], [5.784, 5.974, 13.957], [5.985, 9.81, 14.041], [1.921, 2.068, 13.982], [2.771, 7.823, 15.53], [5.035, 3.921, 15.494], [6.5, 0.036, 15.71], [1.488, 11.787, 15.56], [5.605, 7.86, 15.747], [2.19, 3.959, 15.759], [4.969, 10.773, 18.138], [2.614, 0.655, 18.143], [5.669, 4.689, 18.149], [2.41, 7.257, 18.293], [7.88, 2.874, 18.122], [0.101, 8.878, 18.332], [1.092, 10.849, 20.25], [3.956, 3.117, 19.934], [6.608, 7.451, 20.465], [1.383, 4.584, 19.953], [4.107, 9.009, 20.538], [6.464, 0.641, 20.096], [5.163, 11.031, 22.422], [7.788, 3.187, 22.11], [2.517, 7.318, 22.512], [5.258, 4.676, 22.028], [0.11, 8.888, 22.594], [2.79, 0.853, 22.481], [1.453, 11.239, 24.724], [3.861, 3.156, 24.096], [6.191, 6.875, 24.776], [1.35, 4.67, 24.158], [3.767, 8.559, 24.829], [6.866, 1.047, 24.7]]}}, {"contact_face": "(10-11)", "contact_strains_percent": [6.0, -0.9], "area_angstrom2": 92.7, "formula": "As30Ga60P24Sb40", "electron_barrier_eV": 1.22, "hole_barrier_eV": 0.58, "interface_energy_J_per_m2": 0.66, "rough_electron_barriers_at_the_semiconductors_upper_and_lower_faces_from_the_field_in_its_middle_eV": [1.31, 1.14], "k_mesh": [4, 2, 1], "largest_force_eV_per_angstrom": 0.068, "relaxation_settled": true, "thickest_mixed_layer_angstrom": 0.0, "contact_atoms": 40, "contact_atoms_over_3.6_angstrom_from_the_semiconductors": 29, "structure_from_the_learned_potential": {"lattice_angstrom": [[-7.861, 0.0, 0.0], [-3.93, -11.792, 0.0], [4.155, 3.277, 41.114]], "species": ["Sb", "Sb", "Sb", "Sb", "Sb", "Sb", "Sb", "Sb", "Sb", "Sb", "Ga", "Ga", "Ga", "Ga", "Ga", "Ga", "As", "As", "As", "As", "As", "As", "Ga", "Ga", "Ga", "Ga", "Ga", "Ga", "P", "P", "P", "P", "P", "P", "Ga", "Ga", "Ga", "Ga", "Ga", "Ga", "As", "As", "As", "As", "As", "As", "Ga", "Ga", "Ga", "Ga", "Ga", "Ga", "P", "P", "P", "P", "P", "P", "Ga", "Ga", "Ga", "Ga", "Ga", "Ga", "As", "As", "As", "As", "As", "As", "Ga", "Ga", "Ga", "Ga", "Ga", "Ga", "P", "P", "P", "P", "P", "P", "Ga", "Ga", "Ga", "Ga", "Ga", "Ga", "As", "As", "As", "As", "As", "As", "Ga", "Ga", "Ga", "Ga", "Ga", "Ga", "P", "P", "P", "P", "P", "P", "Ga", "Ga", "Ga", "Ga", "Ga", "Ga", "As", "As", "As", "As", "As", "As", "Ga", "Ga", "Ga", "Ga", "Ga", "Ga", "Sb", "Sb", "Sb", "Sb", "Sb", "Sb", "Sb", "Sb", "Sb", "Sb", "Sb", "Sb", "Sb", "Sb", "Sb", "Sb", "Sb", "Sb", "Sb", "Sb", "Sb", "Sb", "Sb", "Sb", "Sb", "Sb", "Sb", "Sb", "Sb", "Sb"], "cartesian_positions_angstrom": [[-6.022, -4.955, -15.018], [-6.044, -9.458, -14.734], [-1.554, -1.854, -14.628], [-9.209, -6.135, -14.54], [-5.897, -0.308, -13.095], [-9.764, -8.506, -13.0], [-5.83, -7.368, -12.845], [-5.868, -11.596, -12.73], [-6.018, -3.23, -12.756], [-2.144, -4.006, -12.808], [-3.813, -7.902, -11.281], [-7.873, -7.906, -11.265], [-4.074, -0.047, -11.21], [-7.696, -0.013, -11.18], [-7.979, -3.883, -11.136], [-4.113, -3.916, -11.094], [-7.846, -9.851, -9.782], [-3.885, -9.825, -9.768], [-7.881, -5.919, -9.803], [-3.926, -5.943, -9.782], [-3.921, -1.95, -9.693], [-7.895, -1.939, -9.693], [-9.798, -9.812, -8.306], [-5.876, -9.849, -8.334], [-9.82, -5.876, -8.314], [-5.912, -5.926, -8.332], [-5.906, -1.972, -8.275], [-1.97, -1.947, -8.24], [-9.823, -7.847, -6.966], [-1.966, -3.932, -6.949], [-5.898, -7.881, -6.978], [-5.897, -3.956, -6.969], [-9.826, -11.785, -6.957], [-5.896, -11.776, -6.94], [-7.861, -7.862, -5.61], [-7.861, -3.931, -5.61], [-3.93, -7.862, -5.61], [-3.93, -3.931, -5.61], [-7.861, -11.792, -5.61], [0.0, 0.0, -5.61], [-7.861, -5.896, -4.171], [-7.861, -1.965, -4.171], [-3.93, -5.896, -4.171], [-3.93, -1.965, -4.171], [-7.861, -9.827, -4.171], [-3.93, -9.827, -4.171], [-9.826, -5.896, -2.731], [-1.965, -1.965, -2.731], [-5.896, -5.896, -2.731], [-5.896, -1.965, -2.731], [-9.826, -9.827, -2.731], [-5.896, -9.827, -2.731], [-9.826, -7.862, -1.39], [-1.965, -3.931, -1.39], [-5.896, -7.862, -1.39], [-5.896, -3.931, -1.39], [-9.826, -11.792, -1.39], [-5.896, -11.792, -1.39], [-7.861, -7.862, -0.048], [-7.861, -3.931, -0.048], [-3.93, -7.862, -0.048], [-3.93, -3.931, -0.048], [-7.861, -11.792, -0.048], [0.0, 0.0, -0.048], [-7.861, -5.896, 1.39], [-7.861, -1.965, 1.39], [-3.93, -5.896, 1.39], [-3.93, -1.965, 1.39], [-7.861, -9.827, 1.39], [-3.93, -9.827, 1.39], [-9.826, -5.896, 2.83], [-1.965, -1.965, 2.83], [-5.896, -5.896, 2.83], [-5.896, -1.965, 2.83], [-9.826, -9.827, 2.83], [-5.896, -9.827, 2.83], [-9.826, -7.862, 4.172], [-1.965, -3.931, 4.172], [-5.896, -7.862, 4.172], [-5.896, -3.931, 4.172], [-9.826, -11.792, 4.172], [-5.896, -11.792, 4.172], [-7.861, -7.862, 5.513], [-7.861, -3.931, 5.513], [-3.93, -7.862, 5.513], [-3.93, -3.931, 5.513], [-7.861, -11.792, 5.513], [0.0, 0.0, 5.513], [-7.869, -5.882, 6.956], [-7.864, -1.98, 6.959], [-3.926, -5.884, 6.956], [-3.928, -1.982, 6.954], [-7.861, -9.826, 6.936], [-3.928, -9.827, 6.942], [-5.899, -9.849, 8.368], [-9.821, -9.801, 8.375], [-5.898, -5.856, 8.388], [-5.893, -2.002, 8.396], [-1.97, -1.976, 8.406], [-9.828, -5.889, 8.414], [-5.881, -0.007, 9.656], [-5.898, -7.848, 9.65], [-1.981, -0.013, 9.729], [-9.82, -7.848, 9.75], [-1.974, -3.933, 9.799], [-5.896, -3.935, 9.828], [-7.811, -0.01, 10.993], [-3.993, -7.84, 11.024], [-7.792, -7.857, 11.043], [-7.914, -11.805, 11.059], [-7.893, -3.932, 11.187], [-3.906, -3.919, 11.204], [-3.951, -9.833, 12.385], [-7.88, -9.82, 12.464], [-7.888, -1.883, 12.544], [-3.921, -5.963, 12.602], [-7.857, -5.962, 12.606], [-3.98, -1.907, 12.626], [-9.823, -6.886, 13.752], [-9.9, -9.406, 13.81], [-5.882, -10.379, 13.748], [-1.987, -1.093, 13.791], [-5.989, -1.712, 14.065], [-5.882, -6.125, 14.057], [-5.71, -8.312, 15.634], [-9.572, -11.347, 15.663], [-5.726, -3.892, 15.702], [-1.564, -2.015, 16.214], [-9.499, -6.369, 16.324], [-7.997, -8.572, 17.355], [-4.07, -11.544, 17.338], [-7.92, -4.27, 17.588], [-4.073, -2.113, 17.538], [-4.154, -6.751, 17.683], [-7.018, -6.579, 19.467], [-3.01, -4.055, 19.409], [-6.95, -1.589, 19.331], [-6.914, -11.342, 19.415], [-3.092, -8.882, 19.378], [-9.387, -11.451, 20.967], [-5.523, -9.155, 20.962], [-9.629, -6.818, 21.029], [-5.453, -4.311, 20.969], [-1.663, -1.757, 20.843], [-4.443, -6.284, 22.806], [-8.228, -4.316, 23.088], [-4.406, -1.756, 22.799], [-4.326, -11.127, 22.871], [-8.504, -8.624, 23.029], [-2.919, 0.34, 24.284], [-3.127, -9.016, 24.547], [-7.223, -6.526, 24.695], [-3.059, -4.264, 24.289], [-6.983, -2.016, 24.497]]}, "structure_relaxed_in_r2scan": {"lattice_angstrom": [[-7.861, 0.0, 0.0], [-3.93, -11.792, 0.0], [4.14, 3.269, 41.101]], "species": ["Sb", "Sb", "Sb", "Sb", "Sb", "Sb", "Sb", "Sb", "Sb", "Sb", "Ga", "Ga", "Ga", "Ga", "Ga", "Ga", "As", "As", "As", "As", "As", "As", "Ga", "Ga", "Ga", "Ga", "Ga", "Ga", "P", "P", "P", "P", "P", "P", "Ga", "Ga", "Ga", "Ga", "Ga", "Ga", "As", "As", "As", "As", "As", "As", "Ga", "Ga", "Ga", "Ga", "Ga", "Ga", "P", "P", "P", "P", "P", "P", "Ga", "Ga", "Ga", "Ga", "Ga", "Ga", "As", "As", "As", "As", "As", "As", "Ga", "Ga", "Ga", "Ga", "Ga", "Ga", "P", "P", "P", "P", "P", "P", "Ga", "Ga", "Ga", "Ga", "Ga", "Ga", "As", "As", "As", "As", "As", "As", "Ga", "Ga", "Ga", "Ga", "Ga", "Ga", "P", "P", "P", "P", "P", "P", "Ga", "Ga", "Ga", "Ga", "Ga", "Ga", "As", "As", "As", "As", "As", "As", "Ga", "Ga", "Ga", "Ga", "Ga", "Ga", "Sb", "Sb", "Sb", "Sb", "Sb", "Sb", "Sb", "Sb", "Sb", "Sb", "Sb", "Sb", "Sb", "Sb", "Sb", "Sb", "Sb", "Sb", "Sb", "Sb", "Sb", "Sb", "Sb", "Sb", "Sb", "Sb", "Sb", "Sb", "Sb", "Sb"], "cartesian_positions_angstrom": [[-6.114, -4.996, -15.003], [-6.127, -9.507, -14.728], [-1.52, -1.866, -14.585], [-9.213, -6.161, -14.534], [-5.896, -0.314, -13.089], [-9.768, -8.514, -12.966], [-5.799, -7.383, -12.869], [-5.866, -11.597, -12.703], [-5.987, -3.23, -12.757], [-2.136, -4.018, -12.808], [-3.8, -7.892, -11.266], [-7.845, -7.898, -11.287], [-4.079, -0.043, -11.212], [-7.68, -0.002, -11.179], [-7.959, -3.876, -11.156], [-4.11, -3.924, -11.085], [-7.847, -9.842, -9.781], [-3.889, -9.82, -9.757], [-7.88, -5.916, -9.812], [-3.929, -5.943, -9.763], [-3.923, -1.948, -9.696], [-7.9, -1.936, -9.7], [-9.797, -9.804, -8.303], [-5.883, -9.85, -8.333], [-9.817, -5.873, -8.314], [-5.918, -5.925, -8.329], [-5.91, -1.974, -8.278], [-1.975, -1.945, -8.246], [-9.822, -7.842, -6.96], [-1.964, -3.928, -6.949], [-5.9, -7.881, -6.973], [-5.898, -3.956, -6.965], [-9.825, -11.782, -6.956], [-5.896, -11.775, -6.938], [-7.861, -7.862, -5.61], [-7.861, -3.931, -5.61], [-3.93, -7.862, -5.61], [-3.93, -3.931, -5.61], [-7.861, -11.792, -5.61], [0.0, 0.0, -5.61], [-7.861, -5.896, -4.171], [-7.861, -1.965, -4.171], [-3.93, -5.896, -4.171], [-3.93, -1.965, -4.171], [-7.861, -9.827, -4.171], [-3.93, -9.827, -4.171], [-9.826, -5.896, -2.731], [-1.965, -1.965, -2.731], [-5.896, -5.896, -2.731], [-5.896, -1.965, -2.731], [-9.826, -9.827, -2.731], [-5.896, -9.827, -2.731], [-9.826, -7.862, -1.39], [-1.965, -3.931, -1.39], [-5.896, -7.862, -1.39], [-5.896, -3.931, -1.39], [-9.826, -11.792, -1.39], [-5.896, -11.792, -1.39], [-7.861, -7.862, -0.048], [-7.861, -3.931, -0.048], [-3.93, -7.862, -0.048], [-3.93, -3.931, -0.048], [-7.861, -11.792, -0.048], [0.0, 0.0, -0.048], [-7.861, -5.896, 1.39], [-7.861, -1.965, 1.39], [-3.93, -5.896, 1.39], [-3.93, -1.965, 1.39], [-7.861, -9.827, 1.39], [-3.93, -9.827, 1.39], [-9.826, -5.896, 2.83], [-1.965, -1.965, 2.83], [-5.896, -5.896, 2.83], [-5.896, -1.965, 2.83], [-9.826, -9.827, 2.83], [-5.896, -9.827, 2.83], [-9.826, -7.862, 4.172], [-1.965, -3.931, 4.172], [-5.896, -7.862, 4.172], [-5.896, -3.931, 4.172], [-9.826, -11.792, 4.172], [-5.896, -11.792, 4.172], [-7.861, -7.862, 5.513], [-7.861, -3.931, 5.513], [-3.93, -7.862, 5.513], [-3.93, -3.931, 5.513], [-7.861, -11.792, 5.513], [0.0, 0.0, 5.513], [-7.865, -5.882, 6.955], [-7.859, -1.976, 6.961], [-3.923, -5.884, 6.956], [-3.924, -1.98, 6.953], [-7.857, -9.823, 6.937], [-3.922, -9.825, 6.946], [-5.894, -9.847, 8.372], [-9.812, -9.794, 8.381], [-5.895, -5.852, 8.388], [-5.886, -1.999, 8.399], [-1.965, -1.978, 8.407], [-9.822, -5.885, 8.412], [-5.869, 0.003, 9.661], [-5.89, -7.845, 9.653], [-1.974, -0.011, 9.725], [-9.806, -7.839, 9.752], [-1.96, -3.933, 9.793], [-5.884, -3.933, 9.826], [-7.807, -0.015, 10.984], [-3.98, -7.836, 11.021], [-7.779, -7.841, 11.054], [-7.898, -11.799, 11.063], [-7.874, -3.931, 11.177], [-3.895, -3.919, 11.192], [-3.934, -9.832, 12.375], [-7.861, -9.806, 12.474], [-7.871, -1.888, 12.531], [-3.888, -5.951, 12.596], [-7.832, -5.941, 12.625], [-3.954, -1.914, 12.614], [-9.803, -6.895, 13.767], [-9.886, -9.411, 13.819], [-5.854, -10.385, 13.753], [-1.963, -1.099, 13.796], [-5.964, -1.697, 14.043], [-5.837, -6.122, 14.058], [-5.681, -8.289, 15.641], [-9.586, -11.361, 15.649], [-5.772, -3.864, 15.699], [-1.547, -2.09, 16.206], [-9.5, -6.33, 16.338], [-7.992, -8.55, 17.324], [-4.093, -11.601, 17.301], [-7.93, -4.288, 17.694], [-4.101, -2.201, 17.5], [-4.162, -6.751, 17.71], [-7.038, -6.633, 19.481], [-2.972, -4.039, 19.433], [-6.963, -1.577, 19.347], [-6.89, -11.28, 19.442], [-3.104, -8.902, 19.394], [-9.418, -11.456, 20.955], [-5.542, -9.149, 20.977], [-9.727, -6.838, 21.034], [-5.457, -4.329, 20.937], [-1.687, -1.743, 20.845], [-4.44, -6.273, 22.782], [-8.179, -4.338, 23.13], [-4.42, -1.782, 22.752], [-4.35, -11.153, 22.86], [-8.566, -8.638, 23.07], [-2.991, 0.333, 24.234], [-3.172, -9.081, 24.594], [-7.311, -6.578, 24.818], [-3.066, -4.236, 24.216], [-7.047, -2.051, 24.543]]}}, {"contact_face": "(01-12)", "contact_strains_percent": [1.2, -4.6], "area_angstrom2": 77.2, "formula": "As25Ga48P20Sb40", "electron_barrier_eV": 1.51, "hole_barrier_eV": 0.29, "interface_energy_J_per_m2": 0.89, "rough_electron_barriers_at_the_semiconductors_upper_and_lower_faces_from_the_field_in_its_middle_eV": [1.46, 1.56], "k_mesh": [4, 4, 1], "largest_force_eV_per_angstrom": 0.083, "relaxation_settled": true, "thickest_mixed_layer_angstrom": 0.0, "contact_atoms": 40, "contact_atoms_over_3.6_angstrom_from_the_semiconductors": 30, "structure_from_the_learned_potential": {"lattice_angstrom": [[-7.861, 3.931, 0.0], [-3.93, -7.861, 0.0], [3.443, -2.964, 42.268]], "species": ["Sb", "Sb", "Sb", "Sb", "Sb", "Sb", "Sb", "Sb", "Ga", "Ga", "Ga", "Ga", "As", "As", "As", "As", "As", "Ga", "Ga", "Ga", "Ga", "Ga", "P", "P", "P", "P", "P", "Ga", "Ga", "Ga", "Ga", "Ga", "As", "As", "As", "As", "As", "Ga", "Ga", "Ga", "Ga", "Ga", "P", "P", "P", "P", "P", "Ga", "Ga", "Ga", "Ga", "Ga", "As", "As", "As", "As", "As", "Ga", "Ga", "Ga", "Ga", "Ga", "P", "P", "P", "P", "P", "Ga", "Ga", "Ga", "Ga", "Ga", "As", "As", "As", "As", "As", "Ga", "Ga", "Ga", "Ga", "Ga", "P", "P", "P", "P", "P", "Ga", "Ga", "Ga", "Ga", "Ga", "As", "As", "As", "As", "As", "Ga", "Ga", "Ga", "Ga", "Sb", "Sb", "Sb", "Sb", "Sb", "Sb", "Sb", "Sb", "Sb", "Sb", "Sb", "Sb", "Sb", "Sb", "Sb", "Sb", "Sb", "Sb", "Sb", "Sb", "Sb", "Sb", "Sb", "Sb", "Sb", "Sb", "Sb", "Sb", "Sb", "Sb", "Sb", "Sb"], "cartesian_positions_angstrom": [[-5.916, -1.77, -13.581], [-4.062, 2.214, -13.619], [-2.021, -3.65, -13.166], [-3.958, -7.668, -13.53], [-9.046, -2.943, -13.519], [-3.16, -0.955, -13.479], [-5.128, -5.024, -13.464], [-6.934, 0.852, -13.184], [-0.648, -0.0, -10.936], [-3.658, -3.998, -11.028], [-3.158, -0.013, -10.843], [-7.856, 0.043, -10.821], [-7.832, -5.725, -9.966], [-7.868, -2.2, -9.967], [-3.899, -5.931, -9.64], [-3.964, -1.994, -9.698], [-7.883, 2.047, -9.555], [-5.998, -5.818, -8.34], [-9.683, -1.998, -8.33], [-5.735, 1.949, -8.346], [-6.027, -1.955, -8.349], [-2.017, -1.999, -8.177], [-9.797, -3.951, -6.961], [-1.961, -3.99, -6.922], [-5.912, -3.898, -6.948], [-5.894, -0.003, -6.973], [-1.983, 0.044, -6.955], [-7.861, -3.931, -5.61], [-7.861, 0.0, -5.61], [-3.93, -3.931, -5.61], [-3.93, 0.0, -5.61], [0.0, 0.0, -5.61], [-7.861, -1.965, -4.171], [-7.861, 1.965, -4.171], [-3.93, -1.965, -4.171], [-3.93, 1.965, -4.171], [-3.93, -5.896, -4.171], [-9.826, -1.965, -2.731], [-1.965, -1.965, -2.731], [-5.896, -1.965, -2.731], [-5.896, 1.965, -2.731], [-5.896, -5.896, -2.731], [-9.826, -3.931, -1.39], [-1.965, -3.931, -1.39], [-5.896, -3.931, -1.39], [-5.896, 0.0, -1.39], [-1.965, 0.0, -1.39], [-7.861, -3.931, -0.048], [-7.861, 0.0, -0.048], [-3.93, -3.931, -0.048], [-3.93, 0.0, -0.048], [0.0, 0.0, -0.048], [-7.861, -1.965, 1.39], [-7.861, 1.965, 1.39], [-3.93, -1.965, 1.39], [-3.93, 1.965, 1.39], [-3.93, -5.896, 1.39], [-9.826, -1.965, 2.83], [-1.965, -1.965, 2.83], [-5.896, -1.965, 2.83], [-5.896, 1.965, 2.83], [-5.896, -5.896, 2.83], [-9.826, -3.931, 4.172], [-1.965, -3.931, 4.172], [-5.896, -3.931, 4.172], [-5.896, 0.0, 4.172], [-1.965, 0.0, 4.172], [-7.861, -3.931, 5.513], [-7.861, 0.0, 5.513], [-3.93, -3.931, 5.513], [-3.93, 0.0, 5.513], [0.0, 0.0, 5.513], [-7.865, -1.968, 6.948], [-7.853, 1.963, 6.937], [-3.938, -1.964, 6.945], [-3.921, 1.963, 6.95], [-3.942, -5.894, 6.953], [-1.961, -1.963, 8.368], [-9.836, -1.954, 8.391], [-5.906, -1.959, 8.397], [-5.898, -5.896, 8.419], [-5.886, 1.949, 8.384], [-9.783, 0.024, 9.717], [-1.992, -0.029, 9.738], [-9.878, -3.944, 9.702], [-5.874, -3.912, 9.746], [-5.902, -0.0, 9.754], [-7.908, -3.904, 11.004], [-7.843, 0.121, 11.138], [-3.954, -0.152, 11.124], [-0.036, -0.14, 11.097], [-3.854, -3.827, 11.086], [-7.793, -5.911, 12.42], [-7.881, -1.937, 12.505], [-3.936, -5.919, 12.38], [-8.131, 1.964, 12.736], [-3.718, -1.99, 12.703], [-5.914, 2.312, 13.576], [-5.856, -2.756, 13.552], [-9.9, -1.95, 13.842], [-5.831, -5.246, 13.708], [-4.436, 1.049, 16.202], [-6.471, -2.741, 16.425], [-0.612, -0.763, 16.244], [-2.488, -4.731, 16.236], [-5.638, -5.966, 16.263], [-9.628, -4.038, 15.818], [-7.595, -0.06, 16.387], [-3.668, -2.016, 16.323], [-2.64, -4.895, 19.586], [-0.663, -0.959, 19.205], [-6.58, -2.957, 19.468], [-4.625, 0.984, 19.11], [-5.474, -5.641, 19.56], [-3.47, -1.731, 19.217], [-9.38, -3.685, 19.558], [-7.45, 0.263, 19.257], [-9.526, -3.956, 22.453], [-7.576, -0.015, 22.623], [-5.611, -5.922, 22.467], [-3.623, -1.981, 22.66], [-0.549, -0.716, 22.464], [-2.511, -4.648, 22.494], [-4.487, 1.227, 22.514], [-6.455, -2.696, 22.737], [-4.6, 0.985, 25.454], [-6.573, -2.94, 25.721], [-0.684, -0.974, 25.632], [-2.637, -4.902, 25.832], [-7.437, 0.272, 25.583], [-9.367, -3.671, 25.879], [-3.494, -1.72, 25.566], [-5.488, -5.627, 25.86]]}, "structure_relaxed_in_r2scan": {"lattice_angstrom": [[-7.861, 3.931, 0.0], [-3.93, -7.861, 0.0], [3.42, -2.923, 42.245]], "species": ["Sb", "Sb", "Sb", "Sb", "Sb", "Sb", "Sb", "Sb", "Ga", "Ga", "Ga", "Ga", "As", "As", "As", "As", "As", "Ga", "Ga", "Ga", "Ga", "Ga", "P", "P", "P", "P", "P", "Ga", "Ga", "Ga", "Ga", "Ga", "As", "As", "As", "As", "As", "Ga", "Ga", "Ga", "Ga", "Ga", "P", "P", "P", "P", "P", "Ga", "Ga", "Ga", "Ga", "Ga", "As", "As", "As", "As", "As", "Ga", "Ga", "Ga", "Ga", "Ga", "P", "P", "P", "P", "P", "Ga", "Ga", "Ga", "Ga", "Ga", "As", "As", "As", "As", "As", "Ga", "Ga", "Ga", "Ga", "Ga", "P", "P", "P", "P", "P", "Ga", "Ga", "Ga", "Ga", "Ga", "As", "As", "As", "As", "As", "Ga", "Ga", "Ga", "Ga", "Sb", "Sb", "Sb", "Sb", "Sb", "Sb", "Sb", "Sb", "Sb", "Sb", "Sb", "Sb", "Sb", "Sb", "Sb", "Sb", "Sb", "Sb", "Sb", "Sb", "Sb", "Sb", "Sb", "Sb", "Sb", "Sb", "Sb", "Sb", "Sb", "Sb", "Sb", "Sb"], "cartesian_positions_angstrom": [[-5.928, -1.766, -13.581], [-4.041, 2.182, -13.655], [-1.979, -3.682, -13.162], [-3.964, -7.724, -13.536], [-9.01, -2.956, -13.508], [-3.08, -0.975, -13.51], [-5.106, -5.031, -13.426], [-6.907, 0.877, -13.151], [-0.612, 0.006, -10.944], [-3.618, -3.994, -11.014], [-3.128, 0.02, -10.795], [-7.81, 0.03, -10.792], [-7.841, -5.707, -9.946], [-7.864, -2.215, -9.958], [-3.904, -5.921, -9.625], [-3.99, -1.984, -9.718], [-7.885, 2.051, -9.552], [-6.002, -5.81, -8.322], [-9.682, -2.001, -8.321], [-5.743, 1.951, -8.329], [-6.03, -1.956, -8.334], [-2.026, -1.989, -8.182], [-9.8, -3.948, -6.957], [-1.964, -3.981, -6.933], [-5.91, -3.894, -6.943], [-5.896, -0.003, -6.971], [-1.988, 0.047, -6.954], [-7.861, -3.931, -5.61], [-7.861, 0.0, -5.61], [-3.93, -3.931, -5.61], [-3.93, 0.0, -5.61], [0.0, 0.0, -5.61], [-7.861, -1.965, -4.171], [-7.861, 1.965, -4.171], [-3.93, -1.965, -4.171], [-3.93, 1.965, -4.171], [-3.93, -5.896, -4.171], [-9.826, -1.965, -2.731], [-1.965, -1.965, -2.731], [-5.896, -1.965, -2.731], [-5.896, 1.965, -2.731], [-5.896, -5.896, -2.731], [-9.826, -3.931, -1.39], [-1.965, -3.931, -1.39], [-5.896, -3.931, -1.39], [-5.896, 0.0, -1.39], [-1.965, 0.0, -1.39], [-7.861, -3.931, -0.048], [-7.861, 0.0, -0.048], [-3.93, -3.931, -0.048], [-3.93, 0.0, -0.048], [0.0, 0.0, -0.048], [-7.861, -1.965, 1.39], [-7.861, 1.965, 1.39], [-3.93, -1.965, 1.39], [-3.93, 1.965, 1.39], [-3.93, -5.896, 1.39], [-9.826, -1.965, 2.83], [-1.965, -1.965, 2.83], [-5.896, -1.965, 2.83], [-5.896, 1.965, 2.83], [-5.896, -5.896, 2.83], [-9.826, -3.931, 4.172], [-1.965, -3.931, 4.172], [-5.896, -3.931, 4.172], [-5.896, 0.0, 4.172], [-1.965, 0.0, 4.172], [-7.861, -3.931, 5.513], [-7.861, 0.0, 5.513], [-3.93, -3.931, 5.513], [-3.93, 0.0, 5.513], [0.0, 0.0, 5.513], [-7.866, -1.968, 6.955], [-7.848, 1.964, 6.944], [-3.937, -1.965, 6.95], [-3.915, 1.964, 6.957], [-3.936, -5.894, 6.958], [-1.957, -1.964, 8.364], [-9.834, -1.959, 8.395], [-5.903, -1.963, 8.394], [-5.889, -5.899, 8.42], [-5.88, 1.949, 8.384], [-9.776, 0.02, 9.719], [-1.982, -0.032, 9.735], [-9.868, -3.946, 9.717], [-5.865, -3.913, 9.753], [-5.894, -0.002, 9.75], [-7.895, -3.907, 11.011], [-7.833, 0.125, 11.118], [-3.945, -0.146, 11.102], [-0.033, -0.147, 11.092], [-3.844, -3.839, 11.083], [-7.771, -5.928, 12.424], [-7.864, -1.916, 12.514], [-3.923, -5.934, 12.39], [-8.118, 1.953, 12.73], [-3.682, -1.972, 12.689], [-5.905, 2.319, 13.543], [-5.807, -2.775, 13.463], [-9.885, -1.943, 13.853], [-5.82, -5.247, 13.721], [-4.477, 0.991, 16.141], [-6.535, -2.82, 16.526], [-0.624, -0.779, 16.213], [-2.521, -4.789, 16.285], [-5.684, -5.956, 16.292], [-9.632, -4.045, 15.807], [-7.643, -0.063, 16.376], [-3.692, -2.049, 16.315], [-2.642, -4.878, 19.634], [-0.679, -0.92, 19.166], [-6.593, -2.929, 19.492], [-4.635, 0.993, 19.068], [-5.476, -5.644, 19.58], [-3.493, -1.718, 19.194], [-9.412, -3.679, 19.578], [-7.47, 0.268, 19.242], [-9.534, -3.944, 22.456], [-7.588, -0.006, 22.606], [-5.62, -5.924, 22.495], [-3.638, -1.966, 22.638], [-0.57, -0.733, 22.42], [-2.536, -4.667, 22.54], [-4.514, 1.206, 22.444], [-6.483, -2.706, 22.783], [-4.584, 1.03, 25.38], [-6.558, -2.906, 25.734], [-0.665, -0.922, 25.569], [-2.627, -4.87, 25.816], [-7.436, 0.287, 25.593], [-9.364, -3.642, 25.919], [-3.487, -1.69, 25.513], [-5.483, -5.623, 25.846]]}}], "notes_on_the_results": {"notes": ["the search could add or remove atoms at the chemical potentials given, as if from a reservoir, and the interface energy includes what that gained; had the two crystals been their only source, with pure elements left over or the alloy's proportions shifted, the same cells would give 0.89 J/m², or less if those elements reacted in turn", "along (001) this ordered alloy is a stack of pure planes, and the search tried only three of each face's four endings, so which parent compound's layer meets the contact, and a surplus of up to a plane, may come from that limit or from only a slight preference"]}, "run_times": ["structure search with the learned potential PET-MAD, 4 runs (133 to 177 atoms): 605 to 981 s each on 16 vCPUs (AMD EPYC).", "r²SCAN relaxation in our DFT code (177 atoms): 240 s on 60 vCPUs (Intel Xeon).", "r²SCAN single point in our DFT code (177 atoms): 764 s on 60 vCPUs (Intel Xeon).", "r²SCAN relaxation in our DFT code, 3 runs (133 to 168 atoms): 191 to 399 s each on 16 vCPUs (AMD EPYC, Intel Xeon).", "r²SCAN single point in our DFT code, 3 runs (133 to 168 atoms): 147 to 340 s each on 60 vCPUs (Intel Xeon)."]}